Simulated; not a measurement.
{"material": "amorphous Ge₂₈S₄₃Te₂₂Se₇", "nominal_atomic_percent": {"Ge": 28.0, "S": 43.0, "Se": 7.0, "Te": 22.0}, "how_its_cells_were_made": "A learned potential (a NEP) cooled 6 melts of about 100 atoms (starting temperature 1200 K) at 0.7 K/ps, under 0.3 GPa, and another, PET-MAD, annealed them. VASP, in r²SCAN+rVV10 without spin, then relaxed each glass's atoms and volume at 0 K. The melts were cooled under a load, which was chosen to bring six trial glasses near their measured densities. So fast a quench leaves more disorder than a real glass has, and the composition may really crystallise or unmix.", "cell": "Number 5 of 6. One cell's values scatter about the glass's.", "atoms_in_the_cell": {"Ge": 28, "S": 43, "Se": 7, "Te": 22}, "structure": {"method": "A learned potential's quench, last relaxed in r²SCAN+rVV10 by our DFT code.", "cubic_cell_side_angstrom": 14.493, "positions_angstrom": {"Ge": [[4.78, 1.75, 11.9], [10.14, 10.84, 5.96], [4.44, 2.36, 8.6], [10.0, 0.04, 12.65], [14.04, 2.95, 10.28], [13.21, 4.56, 13.26], [0.52, 11.83, 12.64], [6.92, 0.25, 14.04], [8.64, 9.71, 9.13], [1.82, 9.79, 14.47], [14.27, 9.97, 3.14], [5.07, 9.52, 0.96], [4.81, 10.02, 9.34], [11.35, 3.27, 12.3], [2.01, 11.35, 5.24], [11.09, 6.3, 1.23], [4.3, 1.72, 0.96], [8.04, 2.79, 12.21], [14.31, 14.09, 10.03], [5.3, 12.15, 6.3], [11.49, 4.51, 3.53], [11.6, 12.82, 11.87], [6.71, 9.75, 12.33], [5.97, 1.13, 6.44], [2.78, 3.58, 2.71], [13.54, 10.42, 6.57], [11.39, 7.94, 7.75], [4.68, 9.8, 3.92]], "S": [[0.13, 1.2, 11.54], [3.28, 1.99, 13.5], [13.24, 12.98, 13.38], [12.2, 6.59, 3.15], [6.86, 10.44, 14.44], [2.89, 9.31, 5.13], [6.63, 1.92, 8.43], [11.21, 1.56, 13.75], [6.86, 13.67, 5.82], [6.1, 3.51, 11.38], [3.88, 4.52, 8.51], [3.78, 1.05, 6.89], [4.37, 11.23, 2.24], [3.6, 12.87, 5.02], [12.09, 11.96, 5.89], [11.79, 2.8, 10.18], [7.62, 2.33, 14.34], [3.69, 8.65, 13.95], [9.46, 4.49, 12.2], [6.68, 8.77, 8.87], [13.05, 3.13, 4.32], [2.56, 1.38, 2.3], [8.88, 1.07, 11.02], [5.62, 14.45, 1.32], [3.33, 1.45, 10.27], [9.51, 4.32, 4.56], [8.68, 13.39, 14.08], [0.37, 9.59, 12.78], [12.22, 13.28, 9.79], [0.93, 11.44, 7.18], [4.89, 12.13, 8.45], [13.9, 8.83, 5.04], [12.88, 9.45, 8.45], [5.85, 14.32, 12.15], [6.25, 10.3, 5.45], [5.49, 8.12, 2.68], [9.92, 7.92, 9.47], [9.21, 11.5, 7.93], [10.55, 4.15, 1.5], [5.12, 10.93, 11.43], [0.62, 11.97, 3.58], [8.57, 10.89, 11.22], [1.18, 12.39, 10.6]], "Se": [[7.17, 7.45, 12.0], [4.92, 3.93, 1.64], [2.07, 12.15, 14.42], [1.34, 8.6, 1.97], [12.52, 6.74, 13.87], [10.22, 8.5, 5.76], [0.24, 0.21, 7.8]], "Te": [[9.14, 8.0, 1.16], [8.87, 11.37, 3.71], [7.14, 6.62, 14.41], [2.41, 3.54, 5.23], [5.86, 5.12, 4.95], [2.94, 8.46, 9.19], [12.39, 5.55, 7.53], [5.88, 5.53, 7.58], [1.09, 5.14, 1.47], [6.51, 2.43, 4.34], [12.43, 0.98, 3.44], [10.62, 1.52, 7.27], [10.06, 0.54, 4.87], [0.62, 6.26, 7.71], [12.31, 10.04, 1.47], [0.98, 5.91, 4.97], [10.71, 10.4, 12.27], [0.41, 2.84, 7.86], [11.0, 12.29, 2.25], [0.42, 5.1, 11.4], [9.47, 4.13, 6.91], [14.2, 2.95, 0.53]]}}, "density": {"method": "The volume that VASP's r²SCAN+rVV10 gave after the learned potential's quench.", "known_error": "It was about 4% under the measured density in 32 chalcogenide glasses and films.", "g_per_cm3": 3.69}, "thermal_conductivity": {"method": "Calculated by the harmonic theory of Allen and Feldman, in r²SCAN+rVV10 without spin, by our plane-wave PAW DFT code. That relaxed the cell's atoms again at its volume, to 0.003 eV/Å, and found its force constants by perturbation theory, at 300 eV and Γ. They were interpolated to 4×4×4 wavevectors, with the long-ranged forces of the Born charges. A mode's diffusivity sums its couplings to the others by the heat flux, and we gave that sum's delta function a Gaussian's standard deviation of 0.51 meV, which is four spacings of the lower half of the modes. The modes have Bose–Einstein statistics, and the structure is frozen at every temperature. Anharmonicity, the long free paths of sound waves, any electrons' heat and a film's interfaces are left out.", "known_error": "It usually reads low, and it failed its check on changes. For about 35 chalcogenide glasses and films at room temperature, it gave a median of about 0.75 of the measured value, and 0.6 to 1.15 for eight in ten. Most bulk selenides read about 0.7, as did Ge₂Sb₂Te₅, the best-measured film, while one laboratory's films and two Te-rich glasses mostly read high. It followed the changes among bulk Ge–Ga–Se glasses, but among like tellurides it did worse than assuming none. Other temperatures are unchecked, and many such glasses soften or crystallise below 600 K.", "at_300_k_w_per_m_k": 0.137, "along_x_y_and_z_at_300_k_w_per_m_k": [0.165, 0.0892, 0.157], "by_temperature_w_per_m_k": {"100 K": 0.117, "150 K": 0.127, "200 K": 0.132, "250 K": 0.135, "300 K": 0.137, "400 K": 0.139, "500 K": 0.14, "600 K": 0.141}}, "dielectric_response": {"method": "Perturbation theory in r²SCAN+rVV10 by our DFT code, on one shifted k-point, with the ions' part from the harmonic modes at Γ. One soft mode can dominate that part in a cell.", "known_error": "These weren't checked against measurements, and defect levels in a quenched cell's gap can inflate them. In 99 chalcogenide cells the electronic constant was a median 6% above that of a method in VASP, and the static one 9%. In this cell, the program warned that the k-points may be too few for this response.", "electronic_dielectric_constant": 6.2, "static_dielectric_constant": 8.49, "mean_born_charges_e": {"Ge": 2.52, "S": -1.41, "Se": -1.14, "Te": -0.08}}, "run_times": ["r²SCAN+rVV10 relaxation, perturbation theory with a field and Allen–Feldman sums in our DFT code (100 atoms): 772 s on 16 vCPUs (AMD EPYC)."]}